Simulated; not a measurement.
{"formula": "MgRh4CuGa2", "space_group": "P4/mmm", "property": "plasma frequency and Fermi velocity", "method": {"name": "r²SCAN", "program": "The DFT code and BoltzTraP2 26.3.1", "known_error": "In our tests on 28 metals, its plasma frequencies missed the measured ones by 13% in the median and were mostly too high, most of all in the magnets Fe and FeSn, at 1.7 and 2.6 times the measured."}, "notes": ["BoltzTraP2 interpolated the bands from 1152 irreducible k-points. The sums over the Fermi surface are at 300 K, without spin–orbit coupling. The plasma frequency is Drude's, unscreened. All electrons are taken to have one mean free path λ, which isn't calculated. Correlations that make electrons heavier are left out."], "structure": {"cell": {"a": 4.24, "c": 5.99}, "sites": [["Mg", "1a", 0, 0, 0], ["Rh", "4i", 0, 0.5, 0.2566], ["Cu", "1d", 0.5, 0.5, 0.5], ["Ga", "1b", 0, 0, 0.5], ["Ga", "1c", 0.5, 0.5, 0]], "relaxed_in": "r²SCAN", "starting_structure": "a calculated one from the Open Quantum Materials Database"}, "values": {"plasma_frequency_eV": 5.12, "rms_fermi_velocity_1e5_m_per_s": 5.22, "resistivity_times_mean_free_path_1e-16_ohm_m2": 10.6, "lowest_plasma_frequency_eV": 4.66, "highest_plasma_frequency_eV": 5.33, "resistivity_times_mean_free_path_along_best_axis_1e-16_ohm_m2": 9.78, "resistivity_times_mean_free_path_along_worst_axis_1e-16_ohm_m2": 12.6}, "ground_state": {"method": "r²SCAN", "program": "dft", "energy_above_hull_meV_per_atom": 10, "magnetic_order": "none"}, "notes_on_the_results": {"notes": ["The plasma frequency is 5.33 eV in the ab plane and 4.66 along c, with a root mean square of 5.12. On their own k-mesh, these sums have 0.49 states per eV and atom at the Fermi level.", "The resistivity times λ is 9.78 × 10⁻¹⁶ Ω m² in the ab plane and 12.6 along c, with a harmonic mean of 10.6."]}, "run_times": {"this_property": ["r²SCAN single point with band energies, 2 runs (8 atoms, 392 k-points): 14 s (bands at 75 k-points) and 19 s (bands at 189 k-points) on 4 vCPUs (AMD EPYC).", "r²SCAN single point with band energies, 5 runs (8 atoms, 392 k-points): from 10 s (bands at 320 k-points) to 25 s (bands at 450 k-points) on 16 vCPUs (AMD EPYC), summing to 72 s.", "BoltzTraP2, band interpolation and Boltzmann transport, 4 runs (8 atoms): from 7 s (8 bands, 75 irreducible k-points) to 16 s (8 bands, 1,152 irreducible k-points) on 4 vCPUs (AMD EPYC), summing to 42 s.", "Together these used 24 vCPU-minutes."]}}